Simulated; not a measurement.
{"series": "Hf0.5Zr0.5O2 with 2n Gd on cation sites and n anion vacancies, in a cell of 32 formula units, as a (001) film at -2% strain", "what_changes": "the number n", "about": "These values are gathered from the members' own records, and the series may have further members that aren't given here. A pair of members is compared in the methods that have both. The methods disagree on it if two put it in opposite orders, each by more than any stated margin, and it's otherwise too close to tell if one is within that margin. Signs are counted likewise. A percentage is null where the mean size is within the margin. Agreement between methods doesn't show that they're right.", "quantities": [{"quantity": "the monoclinic (P2₁/c) phase's energy over that of the polar phase in the film's named orientation, in meV per formula unit", "methods_and_checks": ["DFT, from structures that the learned potential PET-MAD proposed. Each semilocal functional has its own relaxations, and any other method is a single point on those of r²SCAN+rVV10. A film is a bulk cell, strained from its own composition's stress-free polar phase. This phase takes its lowest orientation on that plane in r²SCAN+rVV10, while the polar one that it's set against isn't turned. The other methods mostly keep that orientation, which needn't be their lowest. The nearest checks against measurements follow, for r²SCAN+rVV10. The tetragonal phase's energy over the monoclinic's at 0 K, against the heats of that change in hot HfO2 and ZrO2: 28% too high on 2 values (mark 30%); the change is 98% off. This missed our marks. Whether the dopants with which one lab found a high remanent polarisation (Y, La, Sr, Ba, Nd, Sm and Er) favour polar over monoclinic HfO2, at 6.25%, more than those with a low one (Al, Ga, In, Mg, Co and Ni): 42 of 42 pairs go the right way. This met our marks. The order within either group wasn't tested. Which way HfO2's phases move with more Y, Sr, Ba, Mg or Ce, against experiment: 5 of 6 go the right way. This met our marks. The wrong one is Mg's."], "members": [{"member": "n = 0 (Hf16Zr16O64)", "r²SCAN+rVV10": -31.1, "r²SCAN": -46.6, "PBEsol": -46.8, "LDA": -34.3, "HSE06": -52.9}, {"member": "n = 1 (Hf15Zr15Gd2O63)", "r²SCAN+rVV10": -7.9, "r²SCAN": -25.4, "PBEsol": -25.5, "LDA": -11.2, "HSE06": -33.4}, {"member": "n = 2 (Hf14Zr14Gd4O62)", "r²SCAN": -11.3, "PBEsol": -9.4, "LDA": 5.8, "HSE06": -17.7}]}, {"quantity": "the tetragonal (P4₂/nmc) phase's energy over that of the polar phase in the film's named orientation, in meV per formula unit", "methods_and_checks": ["DFT, from structures that the learned potential PET-MAD proposed. Each semilocal functional has its own relaxations, and any other method is a single point on those of r²SCAN+rVV10. A film is a bulk cell, strained from its own composition's stress-free polar phase. This phase takes its lowest orientation on that plane in r²SCAN+rVV10, while the polar one that it's set against isn't turned. The other methods mostly keep that orientation, which needn't be their lowest. The nearest checks against measurements follow, for r²SCAN+rVV10. The tetragonal phase's energy over the monoclinic's at 0 K, against the heats of that change in hot HfO2 and ZrO2: 28% too high on 2 values (mark 30%); the change is 98% off. This missed our marks. Whether the dopants with which one lab found a high remanent polarisation (Y, La, Sr, Ba, Nd, Sm and Er) favour polar over monoclinic HfO2, at 6.25%, more than those with a low one (Al, Ga, In, Mg, Co and Ni): 42 of 42 pairs go the right way. This met our marks. The order within either group wasn't tested. Which way HfO2's phases move with more Y, Sr, Ba, Mg or Ce, against experiment: 5 of 6 go the right way. This met our marks. The wrong one is Mg's."], "members": [{"member": "n = 0 (Hf16Zr16O64)", "r²SCAN+rVV10": 46.1, "r²SCAN": 49.9, "PBEsol": 42.4, "LDA": 29.5, "HSE06": 43.1}, {"member": "n = 1 (Hf15Zr15Gd2O63)", "note": "Its own record lists a doubt. Of the Hf and Zr that could have eight bonds in the tetragonal cell, fewer keep them in r²SCAN (61%) than in r²SCAN+rVV10 (88%). So that cell has distorted there, and part of the difference between the functionals is one of structure.", "r²SCAN+rVV10": 8.2, "PBEsol": 6.2, "LDA": -12.1, "HSE06": 7.7}, {"member": "n = 2 (Hf14Zr14Gd4O62)", "note": "In r²SCAN+rVV10 the tetragonal cell is nearer to the cubic phase than to the tetragonal one. Its own record lists a doubt. The cell that is listed as tetragonal is so only on average. It has distorted with the cell's own period, and only 57% of the Hf and Zr that could have eight bonds keep them. An undistorted tetragonal phase would lie higher.", "r²SCAN": -27.9, "PBEsol": -33.8, "LDA": -51.0, "HSE06": -31.9}]}, {"quantity": "the best-oriented polar phase's energy over that of the polar phase in the film's named orientation, in meV per formula unit", "methods_and_checks": ["DFT, from structures that the learned potential PET-MAD proposed. Each semilocal functional has its own relaxations, and any other method is a single point on those of r²SCAN+rVV10. A film is a bulk cell, strained from its own composition's stress-free polar phase. This phase takes its lowest orientation on that plane in r²SCAN+rVV10, while the polar one that it's set against isn't turned. The other methods mostly keep that orientation, which needn't be their lowest. The nearest checks against measurements follow, for r²SCAN+rVV10. The tetragonal phase's energy over the monoclinic's at 0 K, against the heats of that change in hot HfO2 and ZrO2: 28% too high on 2 values (mark 30%); the change is 98% off. This missed our marks. Whether the dopants with which one lab found a high remanent polarisation (Y, La, Sr, Ba, Nd, Sm and Er) favour polar over monoclinic HfO2, at 6.25%, more than those with a low one (Al, Ga, In, Mg, Co and Ni): 42 of 42 pairs go the right way. This met our marks. The order within either group wasn't tested. Which way HfO2's phases move with more Y, Sr, Ba, Mg or Ce, against experiment: 5 of 6 go the right way. This met our marks. The wrong one is Mg's."], "members": [{"member": "n = 0 (Hf16Zr16O64)", "r²SCAN+rVV10": -23.7, "r²SCAN": -22.2, "PBEsol": -22.6, "LDA": -24.2, "HSE06": -27.1}, {"member": "n = 1 (Hf15Zr15Gd2O63)", "r²SCAN+rVV10": -23.9, "r²SCAN": -22.9, "PBEsol": -23.1, "LDA": -24.5, "HSE06": -27.4}, {"member": "n = 2 (Hf14Zr14Gd4O62)", "r²SCAN+rVV10": -24.4, "r²SCAN": -23.5, "PBEsol": -23.0, "LDA": -24.0, "HSE06": -27.3}], "agreement": {"margin": 2.0, "all methods": {"on_each_member's_sign": {"agree": 3, "disagree": 0}, "on_each_pair's_order": {"agree": 0, "disagree": 0, "too_close_to_tell": 3}}, "r²SCAN against r²SCAN+rVV10": {"on_each_member's_sign": {"agree": 3, "disagree": 0}, "on_each_pair's_order": {"agree": 0, "disagree": 0, "too_close_to_tell": 3}, "mean_difference": 1.13, "mean_absolute_difference_as_percent_of_the_mean_size": 4.7, "mean_absolute_difference_in_changes_between_members_as_percent_of_their_mean_size": null}, "PBEsol against r²SCAN+rVV10": {"on_each_member's_sign": {"agree": 3, "disagree": 0}, "on_each_pair's_order": {"agree": 0, "disagree": 0, "too_close_to_tell": 3}, "mean_difference": 1.1, "mean_absolute_difference_as_percent_of_the_mean_size": 4.6, "mean_absolute_difference_in_changes_between_members_as_percent_of_their_mean_size": null}, "LDA against r²SCAN+rVV10": {"on_each_member's_sign": {"agree": 3, "disagree": 0}, "on_each_pair's_order": {"agree": 0, "disagree": 0, "too_close_to_tell": 3}, "mean_difference": -0.233, "mean_absolute_difference_as_percent_of_the_mean_size": 2.1, "mean_absolute_difference_in_changes_between_members_as_percent_of_their_mean_size": null}, "HSE06 against r²SCAN+rVV10": {"on_each_member's_sign": {"agree": 3, "disagree": 0}, "on_each_pair's_order": {"agree": 0, "disagree": 0, "too_close_to_tell": 3}, "mean_difference": -3.27, "mean_absolute_difference_as_percent_of_the_mean_size": 13.6, "mean_absolute_difference_in_changes_between_members_as_percent_of_their_mean_size": null}}}, {"quantity": "the polar phase's gap, in eV", "methods_and_checks": ["DFT, from structures that the learned potential PET-MAD proposed. Each semilocal functional has its own relaxations, and any other method is a single point on those of r²SCAN+rVV10. A film is a bulk cell, strained from its own composition's stress-free polar phase. The gap counts a defect's level. The nearest checks against measurements follow. The HSE06 gap, against a film of Hf0.5Zr0.5O2: 6% too high on 1 value (mark 10%). This met our marks."], "members": [{"member": "n = 0 (Hf16Zr16O64)", "r²SCAN+rVV10": 4.58, "r²SCAN": 4.58, "PBEsol": 4.02, "LDA": 4.03, "HSE06": 5.72}, {"member": "n = 1 (Hf15Zr15Gd2O63)", "r²SCAN+rVV10": 3.79, "r²SCAN": 3.86, "PBEsol": 3.37, "LDA": 3.33, "HSE06": 4.89}, {"member": "n = 2 (Hf14Zr14Gd4O62)", "r²SCAN+rVV10": 4.21, "r²SCAN": 4.26, "PBEsol": 3.78, "LDA": 3.76, "HSE06": 5.36}], "agreement": {"margin": 0.03, "all methods": {"on_each_member's_sign": {"agree": 3, "disagree": 0}, "on_each_pair's_order": {"agree": 3, "disagree": 0}}, "r²SCAN against r²SCAN+rVV10": {"on_each_member's_sign": {"agree": 3, "disagree": 0}, "on_each_pair's_order": {"agree": 3, "disagree": 0}, "mean_difference": 0.04, "mean_absolute_difference_as_percent_of_the_mean_size": 1.0, "mean_absolute_difference_in_changes_between_members_as_percent_of_their_mean_size": 8.9}, "PBEsol against r²SCAN+rVV10": {"on_each_member's_sign": {"agree": 3, "disagree": 0}, "on_each_pair's_order": {"agree": 3, "disagree": 0}, "mean_difference": -0.47, "mean_absolute_difference_as_percent_of_the_mean_size": 11.2, "mean_absolute_difference_in_changes_between_members_as_percent_of_their_mean_size": 17.7}, "LDA against r²SCAN+rVV10": {"on_each_member's_sign": {"agree": 3, "disagree": 0}, "on_each_pair's_order": {"agree": 3, "disagree": 0}, "mean_difference": -0.487, "mean_absolute_difference_as_percent_of_the_mean_size": 11.6, "mean_absolute_difference_in_changes_between_members_as_percent_of_their_mean_size": 12.7}, "HSE06 against r²SCAN+rVV10": {"on_each_member's_sign": {"agree": 3, "disagree": 0}, "on_each_pair's_order": {"agree": 3, "disagree": 0}, "mean_difference": 1.13, "mean_absolute_difference_as_percent_of_the_mean_size": 26.9, "mean_absolute_difference_in_changes_between_members_as_percent_of_their_mean_size": 6.3}}}, {"quantity": "the barrier to uniform reversal by the tetragonal structure, in meV per formula unit", "methods_and_checks": ["DFT, from structures that the learned potential PET-MAD proposed. Each semilocal functional has its own relaxations, and any other method is a single point on those of r²SCAN+rVV10. A film is a bulk cell, strained from its own composition's stress-free polar phase. A barrier is its top over the starting state, so it leaves out the larger climb from any lower structure on the way. Barriers have no measured values. The nearest checks against measurements follow, for r²SCAN+rVV10. The steepest slope of a uniform reversal's energy against its polarisation, on the route where it's least, against the coercive fields along c of (111) HfO2 films with Ce, Y or Zr: 7.7 times as large on 5 values (mark 50%). This missed our marks. Films switch by nuclei and moving walls."], "members": [{"member": "n = 0 (Hf16Zr16O64)", "r²SCAN+rVV10": 66.3, "r²SCAN": 65.6, "PBEsol": 61.2, "LDA": 57.0, "HSE06": 60.9}, {"member": "n = 1 (Hf15Zr15Gd2O63)", "r²SCAN+rVV10": 47.7, "r²SCAN": 47.6, "PBEsol": 42.9, "LDA": 37.2, "HSE06": 44.0}, {"member": "n = 2 (Hf14Zr14Gd4O62)", "note": "No value, as the reversed state relaxed to a structure nearer to the tetragonal phase."}], "agreement": {"margin": 2.0, "all methods": {"on_each_member's_sign": {"agree": 2, "disagree": 0}, "on_each_pair's_order": {"agree": 1, "disagree": 0}}, "r²SCAN against r²SCAN+rVV10": {"on_each_member's_sign": {"agree": 2, "disagree": 0}, "on_each_pair's_order": {"agree": 1, "disagree": 0}, "mean_difference": -0.4, "mean_absolute_difference_as_percent_of_the_mean_size": 0.7, "mean_absolute_difference_in_changes_between_members_as_percent_of_their_mean_size": 3.2}, "PBEsol against r²SCAN+rVV10": {"on_each_member's_sign": {"agree": 2, "disagree": 0}, "on_each_pair's_order": {"agree": 1, "disagree": 0}, "mean_difference": -4.95, "mean_absolute_difference_as_percent_of_the_mean_size": 8.7, "mean_absolute_difference_in_changes_between_members_as_percent_of_their_mean_size": 1.6}, "LDA against r²SCAN+rVV10": {"on_each_member's_sign": {"agree": 2, "disagree": 0}, "on_each_pair's_order": {"agree": 1, "disagree": 0}, "mean_difference": -9.9, "mean_absolute_difference_as_percent_of_the_mean_size": 17.4, "mean_absolute_difference_in_changes_between_members_as_percent_of_their_mean_size": 6.5}, "HSE06 against r²SCAN+rVV10": {"on_each_member's_sign": {"agree": 2, "disagree": 0}, "on_each_pair's_order": {"agree": 1, "disagree": 0}, "mean_difference": -4.55, "mean_absolute_difference_as_percent_of_the_mean_size": 8.0, "mean_absolute_difference_in_changes_between_members_as_percent_of_their_mean_size": 9.1}}}, {"quantity": "the barrier to uniform reversal across the cation planes, in meV per formula unit", "methods_and_checks": ["DFT, from structures that the learned potential PET-MAD proposed. Each semilocal functional has its own relaxations, and any other method is a single point on those of r²SCAN+rVV10. A film is a bulk cell, strained from its own composition's stress-free polar phase. A barrier is its top over the starting state, so it leaves out the larger climb from any lower structure on the way. Barriers have no measured values. The nearest checks against measurements follow, for r²SCAN+rVV10. The steepest slope of a uniform reversal's energy against its polarisation, on the route where it's least, against the coercive fields along c of (111) HfO2 films with Ce, Y or Zr: 7.7 times as large on 5 values (mark 50%). This missed our marks. Films switch by nuclei and moving walls."], "members": [{"member": "n = 0 (Hf16Zr16O64)", "note": "Its own record lists a doubt. In LDA the band across the cation planes settled on another way than in r²SCAN+rVV10, so its top (129.6 meV per formula unit) isn't counted as this route's barrier.", "r²SCAN+rVV10": 143.3, "r²SCAN": 152.4, "PBEsol": 148.5, "HSE06": 170.1}, {"member": "n = 1 (Hf15Zr15Gd2O63)", "note": "Its own record lists a doubt. In LDA the band across the cation planes settled on another way than in r²SCAN+rVV10, so its top (126.5 meV per formula unit) isn't counted as this route's barrier.", "r²SCAN+rVV10": 132.7, "r²SCAN": 141.6, "PBEsol": 132.6, "HSE06": 155.9}, {"member": "n = 2 (Hf14Zr14Gd4O62)", "note": "Its own record lists a doubt. In LDA, the reversed state of the route across the cation planes relaxed to a structure nearer to the cubic phase.", "r²SCAN+rVV10": 176.0, "r²SCAN": 180.8, "PBEsol": 170.8, "HSE06": 194.3}], "agreement": {"margin": 2.0, "all methods": {"on_each_member's_sign": {"agree": 3, "disagree": 0}, "on_each_pair's_order": {"agree": 3, "disagree": 0}}, "r²SCAN against r²SCAN+rVV10": {"on_each_member's_sign": {"agree": 3, "disagree": 0}, "on_each_pair's_order": {"agree": 3, "disagree": 0}, "mean_difference": 7.6, "mean_absolute_difference_as_percent_of_the_mean_size": 5.0, "mean_absolute_difference_in_changes_between_members_as_percent_of_their_mean_size": 9.9}, "PBEsol against r²SCAN+rVV10": {"on_each_member's_sign": {"agree": 3, "disagree": 0}, "on_each_pair's_order": {"agree": 3, "disagree": 0}, "mean_difference": -0.0333, "mean_absolute_difference_as_percent_of_the_mean_size": 2.3, "mean_absolute_difference_in_changes_between_members_as_percent_of_their_mean_size": 24.0}, "HSE06 against r²SCAN+rVV10": {"on_each_member's_sign": {"agree": 3, "disagree": 0}, "on_each_pair's_order": {"agree": 3, "disagree": 0}, "mean_difference": 22.8, "mean_absolute_difference_as_percent_of_the_mean_size": 15.1, "mean_absolute_difference_in_changes_between_members_as_percent_of_their_mean_size": 19.6}}}, {"quantity": "the barrier on the lowest free path found, in meV per formula unit", "methods_and_checks": ["DFT, from structures that the learned potential PET-MAD proposed. Each semilocal functional has its own relaxations, and any other method is a single point on those of r²SCAN+rVV10. A film is a bulk cell, strained from its own composition's stress-free polar phase. A barrier is its top over the starting state, so it leaves out the larger climb from any lower structure on the way. On a free path the rows of atoms needn't reverse in step, so its barrier depends on the cell's size. The main method is r²SCAN+rVV10. The other methods have only the saddle that is highest in the main one. Barriers have no measured values. The nearest checks against measurements follow, for r²SCAN+rVV10. The steepest slope of a uniform reversal's energy against its polarisation, on the route where it's least, against the coercive fields along c of (111) HfO2 films with Ce, Y or Zr: 7.7 times as large on 5 values (mark 50%). This missed our marks. Films switch by nuclei and moving walls."], "members": [{"member": "n = 0 (Hf16Zr16O64)", "note": "Its own record lists a doubt. In PET-MAD the free path passes through a structure 44 meV per formula unit below both polar states. The barrier that is given counts from the start, and the climb out of that structure is larger.", "r²SCAN+rVV10": 30.4, "r²SCAN": 30.1, "PBEsol": 28.1, "LDA": 31.6, "HSE06": 33.0}, {"member": "n = 1 (Hf15Zr15Gd2O63)", "note": "Its own record lists a doubt. In PET-MAD the free path passes through a structure 31 meV per formula unit below both polar states. The barrier that is given counts from the start, and the climb out of that structure is larger.", "r²SCAN+rVV10": 28.9, "r²SCAN": 28.3, "PBEsol": 27.2, "LDA": 30.6, "HSE06": 30.7}, {"member": "n = 2 (Hf14Zr14Gd4O62)", "note": "Not every route had a reversed state to search towards.", "r²SCAN+rVV10": 52.9, "r²SCAN": 54.8, "PBEsol": 48.2, "LDA": 46.5, "HSE06": 55.5}], "agreement": {"margin": 2.0, "all methods": {"on_each_member's_sign": {"agree": 3, "disagree": 0}, "on_each_pair's_order": {"agree": 2, "disagree": 0, "too_close_to_tell": 1}}, "r²SCAN against r²SCAN+rVV10": {"on_each_member's_sign": {"agree": 3, "disagree": 0}, "on_each_pair's_order": {"agree": 2, "disagree": 0, "too_close_to_tell": 1}, "mean_difference": 0.333, "mean_absolute_difference_as_percent_of_the_mean_size": 2.5, "mean_absolute_difference_in_changes_between_members_as_percent_of_their_mean_size": 10.4}, "PBEsol against r²SCAN+rVV10": {"on_each_member's_sign": {"agree": 3, "disagree": 0}, "on_each_pair's_order": {"agree": 2, "disagree": 0, "too_close_to_tell": 1}, "mean_absolute_difference_as_percent_of_the_mean_size": 7.8, "mean_absolute_difference_in_changes_between_members_as_percent_of_their_mean_size": 12.5}, "LDA against r²SCAN+rVV10": {"on_each_member's_sign": {"agree": 3, "disagree": 0}, "on_each_pair's_order": {"agree": 2, "disagree": 0, "too_close_to_tell": 1}, "mean_difference": -1.17, "mean_absolute_difference_as_percent_of_the_mean_size": 8.3, "mean_absolute_difference_in_changes_between_members_as_percent_of_their_mean_size": 33.8}, "HSE06 against r²SCAN+rVV10": {"on_each_member's_sign": {"agree": 3, "disagree": 0}, "on_each_pair's_order": {"agree": 2, "disagree": 0, "too_close_to_tell": 1}, "mean_difference": 2.33, "mean_absolute_difference_as_percent_of_the_mean_size": 6.2, "mean_absolute_difference_in_changes_between_members_as_percent_of_their_mean_size": 3.3}}}, {"quantity": "the polarisation that reverses by the tetragonal structure, in μC/cm²", "methods_and_checks": ["DFT, from structures that the learned potential PET-MAD proposed. Each semilocal functional has its own relaxations, and any other method is a single point on those of r²SCAN+rVV10. A film is a bulk cell, strained from its own composition's stress-free polar phase. The nearest checks against measurements follow, for r²SCAN+rVV10. The polarisation by the tetragonal route, against spontaneous ones inferred from Y-doped HfO2 films: 12% off on 3 values (mark 20%). This met our marks. That polarisation, against √3 times the remanent one of (111) HfO2 films with Ce, Y or Zr: 2.1 times as large on 5 values (mark 20%); the changes are 46% off; 2 of 2 go the right way. This missed our marks. A remanent value counts only the part of a film that is polar and switches."], "members": [{"member": "n = 0 (Hf16Zr16O64)", "r²SCAN+rVV10": 60.5, "r²SCAN": 58.9, "PBEsol": 60.7, "LDA": 62.1}, {"member": "n = 1 (Hf15Zr15Gd2O63)", "r²SCAN+rVV10": 54.0, "r²SCAN": 52.7, "PBEsol": 54.2, "LDA": 55.1}, {"member": "n = 2 (Hf14Zr14Gd4O62)", "note": "No value, as the reversed state relaxed to a structure nearer to the tetragonal phase."}], "agreement": {"margin": 0.3, "all methods": {"on_each_member's_sign": {"agree": 2, "disagree": 0}, "on_each_pair's_order": {"agree": 1, "disagree": 0}}, "r²SCAN against r²SCAN+rVV10": {"on_each_member's_sign": {"agree": 2, "disagree": 0}, "on_each_pair's_order": {"agree": 1, "disagree": 0}, "mean_difference": -1.45, "mean_absolute_difference_as_percent_of_the_mean_size": 2.5, "mean_absolute_difference_in_changes_between_members_as_percent_of_their_mean_size": 4.6}, "PBEsol against r²SCAN+rVV10": {"on_each_member's_sign": {"agree": 2, "disagree": 0}, "on_each_pair's_order": {"agree": 1, "disagree": 0}, "mean_difference": 0.2, "mean_absolute_difference_as_percent_of_the_mean_size": 0.3, "mean_absolute_difference_in_changes_between_members_as_percent_of_their_mean_size": 0.0}, "LDA against r²SCAN+rVV10": {"on_each_member's_sign": {"agree": 2, "disagree": 0}, "on_each_pair's_order": {"agree": 1, "disagree": 0}, "mean_difference": 1.35, "mean_absolute_difference_as_percent_of_the_mean_size": 2.4, "mean_absolute_difference_in_changes_between_members_as_percent_of_their_mean_size": 7.7}}}, {"quantity": "the polarisation that reverses across the cation planes, in μC/cm²", "methods_and_checks": ["DFT, from structures that the learned potential PET-MAD proposed. Each semilocal functional has its own relaxations, and any other method is a single point on those of r²SCAN+rVV10. A film is a bulk cell, strained from its own composition's stress-free polar phase. The nearest checks against measurements follow, for r²SCAN+rVV10. The polarisation by the tetragonal route, against spontaneous ones inferred from Y-doped HfO2 films: 12% off on 3 values (mark 20%). This met our marks. That polarisation, against √3 times the remanent one of (111) HfO2 films with Ce, Y or Zr: 2.1 times as large on 5 values (mark 20%); the changes are 46% off; 2 of 2 go the right way. This missed our marks. A remanent value counts only the part of a film that is polar and switches."], "members": [{"member": "n = 0 (Hf16Zr16O64)", "r²SCAN+rVV10": 65.6, "r²SCAN": 66.6, "PBEsol": 65.7, "LDA": 66.3}, {"member": "n = 1 (Hf15Zr15Gd2O63)", "r²SCAN+rVV10": 65.2, "r²SCAN": 66.1, "PBEsol": 65.6, "LDA": 66.5}, {"member": "n = 2 (Hf14Zr14Gd4O62)", "note": "Its own record lists a doubt. In LDA, the reversed state of the route across the cation planes relaxed to a structure nearer to the cubic phase.", "r²SCAN+rVV10": 70.4, "r²SCAN": 70.6, "PBEsol": 71.1}], "agreement": {"margin": 0.3, "all methods": {"on_each_member's_sign": {"agree": 3, "disagree": 0}, "on_each_pair's_order": {"agree": 2, "disagree": 0, "too_close_to_tell": 1}}, "r²SCAN against r²SCAN+rVV10": {"on_each_member's_sign": {"agree": 3, "disagree": 0}, "on_each_pair's_order": {"agree": 3, "disagree": 0}, "mean_difference": 0.7, "mean_absolute_difference_as_percent_of_the_mean_size": 1.0, "mean_absolute_difference_in_changes_between_members_as_percent_of_their_mean_size": 15.4}, "PBEsol against r²SCAN+rVV10": {"on_each_member's_sign": {"agree": 3, "disagree": 0}, "on_each_pair's_order": {"agree": 2, "disagree": 0, "too_close_to_tell": 1}, "mean_difference": 0.4, "mean_absolute_difference_as_percent_of_the_mean_size": 0.6, "mean_absolute_difference_in_changes_between_members_as_percent_of_their_mean_size": 11.5}, "LDA against r²SCAN+rVV10": {"on_each_member's_sign": {"agree": 2, "disagree": 0}, "on_each_pair's_order": {"agree": 0, "disagree": 0, "too_close_to_tell": 1}, "mean_difference": 1.0, "mean_absolute_difference_as_percent_of_the_mean_size": 1.5, "mean_absolute_difference_in_changes_between_members_as_percent_of_their_mean_size": 150.0}}}]}